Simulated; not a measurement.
{"formula": "Na2BaTiSe4", "space_group": "I-42m", "property": "spin–orbit splittings at the band edges", "method": {"name": "r²SCAN with spin–orbit coupling", "program": "dft", "known_error": "In our tests on 11 semiconductors with no atom heavier than tellurium, r²SCAN's split-off energies were typically 5% under the measured ones (in Carrier and Wei, arXiv:cond-mat/0403409), while its gaps are usually too narrow, and its spin splittings have had only one test against measurement (Sakano et al., arXiv:1205.3005)."}, "notes": ["The bands, and so the gap, were made self-consistent with spin–orbit coupling, with no atom moved.", "Coordinates of k are in the reciprocal axes of the conventional cell.", "The remaining notes are on the crystal's structure and ground state.", "The gap in r²SCAN+rVV10 is typically 20 to 30% too narrow, by our tests."], "values": {"r²SCAN_gap_without_the_coupling_eV": 1.88, "r²SCAN_gap_with_the_coupling_eV": 1.86, "valence_top_at": "zone-boundary point k = (0, 0, 1)", "conduction_bottom_at": "zone-boundary point k = (0, 0, 1)", "valence_split_off_energy_eV": 0.19, "valence_spin_splitting_meV": 2, "valence_spin_splitting_coefficient_α_eV_Å": 0.13, "conduction_spin_splitting_meV": 0, "conduction_spin_splitting_coefficient_α_eV_Å": "under 0.05"}, "structure": {"cell": {"a": 7.452, "c": 8.216}, "sites": [["Na", "4d", 0, 0.5, 0.25], ["Ba", "2a", 0, 0, 0], ["Ti", "2b", 0, 0, 0.5], ["Se", "8i", 0.189, 0.189, 0.339]], "relaxed_in": "r²SCAN+rVV10", "starting_structure": "a calculated one from the Alexandria database"}, "ground_state": {"method": "r²SCAN+rVV10", "program": "dft", "energy_above_hull_meV_per_atom": 40, "magnetic_order": "none"}, "notes_on_the_results": {"notes": ["Without the coupling, the valence edge at the zone-boundary point k = (0, 0, 1) has three levels within 284 meV. With it, the second pair of levels there lies 238 meV lower than the first, and the third 388 meV lower. That fits one threefold level which the crystal field has split, with a split-off energy of 191 meV, though the levels' orbitals weren't examined.", "Without the coupling, the conduction edge isn't a threefold level that lies clear of the other bands, so it gets no split-off energy.", "Spins at the valence edge: the band's two branches lie 2.2 meV apart. The edge lies 0.012 Å⁻¹ from the zone-boundary point k = (0, 0, 1), where time reversal makes them meet, and under 1 meV higher than the band there. Near that point they part by 2αk, with a linear coefficient α of 0.13 eV Å across [0 0 1] and next to nothing along it. The spins turn the opposite way to k as k goes round the point, in Dresselhaus's pattern. Their component along any one axis makes up at most 50% of their squared length, with each direction of k weighted by its splitting squared. Rashba's pattern makes up 0% of the spins' squared length, with the same weights.", "Spins at the conduction edge: the band's two branches lie within 1 meV of each other. Near the zone-boundary point k = (0, 0, 1) they have no splitting that is linear in k, or one with a coefficient under 0.05 eV Å. The fit gives about 0.025, which is too small to be resolved here."]}, "run_times": {"this_property": ["r²SCAN single point, 2 runs (8 atoms): 4 s (45 k-points) and 11 s (192 k-points) on 4 vCPUs (AMD EPYC).", "r²SCAN single point with band energies, 2 runs (8 atoms, 45 k-points): 6 s (bands at 3 k-points) and 14 s (bands at 34 k-points) on 4 vCPUs (AMD EPYC).", "r²SCAN+SOC single point with band energies (8 atoms, 45 k-points, with a search for the band edges over many further k-points): 38 s on 16 vCPUs (Intel Xeon).", "Together these used 12 vCPU-minutes."]}}